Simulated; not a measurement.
{"formula": "Na4Pd3IrO8", "space_group": "C2/m", "property": "Mössbauer parameters", "of": {"nucleus": "193Ir"}, "method": {"name": "r²SCAN", "program": "dft", "known_error": "These runs use the DFT code's usual PAW data, as the ground state did."}, "notes": ["The hyperfine field rests on the calculated magnetic order, leaves out its orbital and dipolar parts, which can be as large, and isn't given as a value. It has hardly been tested at this nucleus, and may be several times off.", "Spin–orbit coupling is left out, which can move the gradients at and beside Ir. In our tests it moved some heavy elements' by next to nothing, and Bi's in Bi₂Se₃ by over half.", "The gradients are those of the magnetic state, whose order, uneven filling of the orbitals or slight distortion can give a site a gradient or an asymmetry that the structure's symmetry forbids.", "The gradient at Ir depends on how its open d shell is filled, which spin–orbit coupling, left out here, can change. In our tests on four salts of Fe with nearly degenerate d orbitals, the splittings were mostly 1.6 to 3 times too large.", "The remaining notes are on the crystal's structure and ground state.", "Without a U, r²SCAN can turn an insulating oxide or halide with moments into a metal.", "The magnetic orders were compared without spin–orbit coupling, which is strong on Ir, and can change which is lowest.", "r²SCAN can give a metal moments that are too large, or that the real one lacks, and can choose the wrong order."], "caution": "The crystal's structure or ground state is in some doubt; see the notes after the results.", "structure": {"cell": {"a": 11.686, "b": 6.05, "c": 5.98, "beta": 115.54}, "sites": [["Na", "2a", 0, 0, 0], ["Na", "2b", 0, 0.5, 0], ["Na", "4f", 0.25, 0.25, 0.5], ["Pd", "2c", 0, 0, 0.5], ["Pd", "4e", 0.25, 0.25, 0], ["Ir", "2d", 0, 0.5, 0.5], ["O", "4i", 0.1908, 0, 0.7488], ["O", "4i", 0.319, 0, 0.2541], ["O", "8j", 0.0355, 0.2499, 0.3155]], "relaxed_in": "r²SCAN", "starting_structure": "a calculated one from the Alexandria database"}, "values": {"sites": {"Ir": {"isomer_shift_mm_per_s": -0.72, "quadrupole_splitting_mm_per_s": -5.23, "Vzz_1e21_V_per_m2": -33.3, "asymmetry": 0.33, "Vzz_axis": "along b", "contact_hyperfine_field_T": null}}}, "ground_state": {"method": "r²SCAN", "program": "dft", "energy_above_hull_meV_per_atom": 58, "magnetic_order": "ferromagnetic", "kind_of_order_is_decided_in_this_method": false}, "notes_on_the_results": {"notes": ["The parameters are for atoms at rest. Velocities are for the γ ray of 73 keV. The splitting has the sign of eQVzz, for the ground level's tabulated quadrupole moment Q of +751 mb (Stone, IAEA, INDC(NDS)-0833, 2021).", "At Ir the calculation gives a contact hyperfine field of −24.8 T, counted as positive along the crystal's net spin moment.", "By Löwdin's projections in the DFT code, Ir's d orbitals hold 7.00 electrons, and dxy + dx²−y² − (dxz + dyz)/2 − dz² is −0.29, with z along the axis of Vzz. These counts move charge from anions to cations, so they compare only between sites with like neighbours, and to about 0.03 electron. A positive imbalance makes Vzz more positive, but uneven p orbitals, which aren't counted, often outweigh it.", "The isomer shift is against Ir metal, from the density at the nucleus by a straight line that is fitted to the measured shifts of 7 sites. So few sites make the known error itself unsure, and five of them are complex ions, which we calculated in salts of our own choice.", "The remaining notes are on the crystal's structure and ground state.", "The magnetic order is undecided, since the lowest states are too close to rank with confidence.", "We don't give the band gap with spin–orbit coupling, which is in doubt."]}, "run_times": {"this_property": ["r²SCAN single point with electric field gradients (16 atoms, 1,056 k-points, spin-polarised): 2.2 min on 16 vCPUs (Intel Xeon).", "r²SCAN single point with electric field gradients on a coarser k-mesh as a check (16 atoms, 448 k-points, spin-polarised): 98 s on 16 vCPUs (Intel Xeon).", "r²SCAN single point (16 atoms, 512 k-points, spin-polarised): 86 s on 16 vCPUs (Intel Xeon).", "Together these used 84 vCPU-minutes."]}}